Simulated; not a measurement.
{"formula": "C6N2Se2S2Cl2", "space_group": "P2_1/c", "property": "relaxed structure and formation energy", "method": {"name": "r²SCAN+rVV10", "program": "dft", "known_error": "On crystals of molecules or chains in our tests, it missed measured formation enthalpies by 0.07 eV per atom and volumes by 3% on average. Its competing phases and elements may have used any of our builds. Put on one zero, their energies agreed within 0.13 meV per atom in nine of ten, but about one magnetic run in fifty ended in another state."}, "notes": ["The hull is built from a list of measured and predicted phases of these elements, in the same method. Most of those were relaxed by a learned potential and then loosely by DFT, which in a few left the potential's cell as it was.", "The cohesive energy is relative to free atoms, and not to free molecules.", "A label such as C1 counts that element's sites, in the structure's order.", "Our list of phases has no other structure of this formula, so none was compared."], "caution": "Some of these results are doubtful; see the notes after them.", "values": {"formation_energy_eV_per_atom": 0.19, "energy_above_hull_meV_per_atom": 294, "cohesive_energy_eV_per_atom": 4.81, "band_gap_eV": 0.73, "gap_is_direct": false, "least_direct_gap_eV": 0.8, "density_g_per_cm3": 2.87, "volume_Å3_per_atom": 16.27, "magnetic_order": "none", "dimensions_of_bonding": 0, "is_polar": false, "nearest_neighbours_Å": {"C–N": 1.31, "C–C": 1.37, "C–Cl": 1.72, "C–S": 1.73, "N–Se": 1.81}, "neighbours": {"C1": "2 C at 1.37 and 1.43 Å (122° apart) and 1 Cl at 1.72 Å", "C2": "2 C at 1.37 and 1.45 Å (121° apart) and 1 S at 1.73 Å", "C3": "1 N at 1.31 Å and 2 C at 1.43 and 1.45 Å", "N": "1 C at 1.31 Å and 1 Se at 1.81 Å (C–N–Se 117°)", "Se": "1 N at 1.81 Å and 1 S at 2.27 Å (N–Se–S 92°)", "S": "1 C at 1.73 Å and 1 Se at 2.27 Å (C–S–Se 93°)", "Cl": "1 C at 1.72 Å"}, "lowest_mixture_of_other_formulas": [{"formula": "C", "share_of_atoms": 0.429}, {"formula": "SeS7Cl2", "space_group": "Pnma", "share_of_atoms": 0.204, "formation_energy_eV_per_atom": -0.138, "structure_is_by_analogy": true}, {"formula": "Se3Cl2", "space_group": "P2_1/c", "share_of_atoms": 0.194, "formation_energy_eV_per_atom": -0.272, "structure_is_by_analogy": true}, {"formula": "N2", "space_group": "P4_2/mnm", "share_of_atoms": 0.143, "formation_energy_eV_per_atom": -0.047, "structure_is_from": "the Materials Project"}, {"formula": "SeCl4", "space_group": "C2/c", "share_of_atoms": 0.031, "formation_energy_eV_per_atom": -0.523, "structure_is_from": "the Materials Project"}], "energy_above_that_mixture_meV_per_atom": 294}, "structure": {"cell": {"a": 7.311, "b": 3.926, "c": 17.3, "beta": 113.48}, "sites": [["C", "4e", 0.0186, 0.0674, 0.4238], ["C", "4e", 0.1464, 0.1037, 0.5777], ["C", "4e", 0.1738, 0.1777, 0.5008], ["N", "4e", 0.3329, 0.1627, 0.0021], ["Se", "4e", 0.481, 0.5432, 0.3962], ["S", "4e", 0.3307, 0.2499, 0.1701], ["Cl", "4e", 0.0389, 0.1537, 0.3302]], "relaxed_in": "r²SCAN+rVV10", "before_relaxation": {"source": "a measured one from the Crystallography Open Database", "space_group": "P2_1/c", "cell": {"a": 7.478, "b": 3.973, "c": 17.509, "beta": 114.95}, "sites": [["C", "4e", 0.0173, 0.058, 0.4248], ["C", "4e", 0.1442, 0.1049, 0.5792], ["C", "4e", 0.1731, 0.1707, 0.5022], ["N", "4e", 0.3295, 0.1728, 0.0062], ["Se", "4e", 0.4927, 0.5467, 0.3923], ["S", "4e", 0.3247, 0.2433, 0.1722], ["Cl", "4e", 0.045, 0.1369, 0.3321]]}}, "measured": ["Measured at an unlisted temperature: a = 7.478 Å, b = 3.973 Å, c = 17.509 Å and β = 114.95° (Journal of the American Chemical Society, 1997; COD 4117086). The relaxed volume is 3.4% smaller. In the measured cell, the relaxed fractional coordinates put every atom within 0.14 Å of its measured place."], "notes_on_the_results": {"notes": ["DFT reaches this structure both by itself and after a learned potential has taken the relaxation's first steps. No distortion of lower symmetry was looked for, except any that an order of spins or orbitals brings, so the crystal may be unstable against one.", "The strongest bonds, judged by their lengths, form separate C₆N₂Se₂S₂Cl₂ groups, and the shortest contact between those is N–Se at 2.60 Å.", "The formation energy is relative to graphite, N₂ molecules, trigonal Se, orthorhombic S₈ and Cl₂ molecules.", "No moments survive from a start with parallel spins.", "The band gap is indirect, from a point near k = (0.35, 0.3, 0.13) to Γ. The least direct gap lies at a point near k = (0.3, 0.24, −0.29). Here k is in the reciprocal axes of the conventional cell.", "In our tests on crystals of molecules, so narrow a gap in r²SCAN+rVV10 was typically 25 to 40% narrower than HSE06's, which may itself be too narrow."]}, "run_times": {"relaxation_and_ground_state": ["The learned potential PET-MAD, first guess at the structure, which DFT may not use (28 atoms): 15 s on 4 vCPUs (AMD EPYC).", "r²SCAN+rVV10 single point, 2 runs (28 atoms, 24 k-points, spin-polarised): 10 to 12 s each on 16 vCPUs (AMD EPYC).", "r²SCAN+rVV10 relaxation, 5 runs (28 atoms): from 12 s (40 k-points, 2 steps) to 24 s (40 k-points, 11 steps) on 16 vCPUs (AMD EPYC), summing to 79 s.", "r²SCAN+rVV10 single point with band energies, 3 runs (28 atoms, 48 k-points): from 13 s (bands at 25 k-points) to 20 s (bands at 47 k-points) on 16 vCPUs (AMD EPYC), summing to 52 s.", "Together these used 42 vCPU-minutes."]}}